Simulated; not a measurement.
{"formula": "NiMn3Cl8", "space_group": "C222", "property": "band gap", "method": {"name": "HSE06, without phonons or spin–orbit coupling", "program": "dft", "known_error": "In our tests on 44 magnetic insulators of 3d metals, HSE06 missed the measured gap, mostly an edge of absorption, by 0.7 eV on average, and was usually too wide."}, "notes": ["Whether the gap is direct is judged in the zone of the magnetic cell, which is twice as large as the crystal's primitive cell and folds its bands.", "Excitations within a partly filled d shell can absorb light far below this gap.", "The remaining notes are on the crystal's structure and ground state.", "r²SCAN+U can choose the wrong magnetic order, or give one to a crystal that really has none."], "caution": "The crystal's structure or ground state is in some doubt; see the notes after the results.", "structure": {"cell": {"a": 7.223, "b": 10.57, "c": 7.243}, "sites": [["Ni", "2a", 0, 0, 0], ["Mn", "2d", 0, 0, 0.5], ["Mn", "4k", 0.25, 0.25, 0.2473], ["Cl", "4g", 0, 0.2272, 0], ["Cl", "4h", 0, 0.2388, 0.5], ["Cl", "8l", 0.2381, 0.0118, 0.2399]], "relaxed_in": "r²SCAN+U (U = 2.4 eV on Ni and 1.7 eV on Mn)", "starting_structure": "a calculated one from the Alexandria database"}, "values": {"band_gap_eV": 3.82, "gap_type": "indirect, but nearly direct", "least_direct_gap_eV": 3.85, "sizes_of_the_largest_moments_within_atomic_spheres_μB": {"Mn": 4.49, "Ni": 1.7}}, "ground_state": {"method": "r²SCAN+U", "program": "dft", "energy_above_hull_meV_per_atom": 29, "band_gap_eV": 2.77, "magnetic_order": "antiferromagnetic", "kind_of_order_is_decided_in_this_method": false}, "notes_on_the_results": {"notes": ["The remaining notes are on the crystal's structure and ground state.", "The magnetic order is undecided, since the lowest states are too close to rank with confidence."]}, "run_times": {"this_property": ["HSE06 single point with band energies (24 atoms, 18 k-points, bands at 8 k-points, spin-polarised): 2.1 min on 16 vCPUs (Intel Xeon)."]}}